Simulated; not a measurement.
{"formula": "TiNiGe", "space_group": "F-43m", "property": "band gap", "method": {"name": "HSE06, without phonons or spin–orbit coupling, but for the values that name the coupling", "program": "dft", "known_error": "In our tests on eight compounds of Cr, Fe, Co or Ni without moments, HSE06's gap was always wider than the measured one, by 0.5 to 2.3 eV, about as much as it lay above plain r²SCAN's."}, "structure": {"cell": {"a": 5.619}, "sites": [["Ti", "4a", 0, 0, 0], ["Ni", "4c", 0.25, 0.25, 0.25], ["Ge", "4b", 0.5, 0.5, 0.5]], "relaxed_in": "r²SCAN", "starting_structure": "a calculated one from the Alexandria database"}, "values": {"band_gap_eV": 0.85, "gap_type": "indirect", "valence_top_at": "Γ", "conduction_bottom_at": "X", "least_direct_gap_eV": 1.85, "least_direct_gap_at": "X", "band_gap_with_spin_orbit_eV": 0.84}, "ground_state": {"method": "r²SCAN", "program": "dft", "energy_above_hull_meV_per_atom": 0, "band_gap_eV": 0.75, "magnetic_order": "none"}, "notes_on_the_results": {"notes": ["The gap with spin–orbit coupling is HSE06's, less the 0.01 eV that the coupling takes from the gap in r²SCAN on this structure."]}, "run_times": {"this_property": ["HSE06 single point with band energies (3 atoms, 7×7×7 k-mesh, bands at 4 k-points): 16 s on 16 vCPUs (AMD EPYC).", "r²SCAN+SOC single point with band energies (3 atoms, 7×7×7 k-mesh, with a search for the band edges over many further k-points): 10 s on 4 vCPUs (AMD EPYC).", "Together these used 4.9 vCPU-minutes.", "Of these, the runs added for a study of the band edges with spin–orbit coupling (methods run: r²SCAN+SOC) used 40 vCPU-seconds.", "A calculation may also rest on runs that weren't added for it."]}}